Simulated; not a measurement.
{"formula": "Ca6Sn2NS", "space_group": "Fm-3m", "property": "optical response and colour of a metal", "method": {"name": "r²SCAN+rVV10", "program": "dft", "known_error": "In our tests on 21 metals, its reflectance near 633 nm missed the measured one by 4 percentage points in the median, but by 19 to 28 in copper, TiN and AuAl₂, and in an earlier test by 38 in VN."}, "notes": ["The spectrum is that of independent particles, without local fields or spin–orbit coupling. The free electrons' damping isn't calculated, but taken as 0.1 eV. The transitions between bands are smeared by 0.1 eV, and their lifetimes, which would smooth peaks and dips, are left out.", "A reflectance is a flat surface's at normal incidence, and the colour is that of its mirror reflection in daylight. They and ε are means over polarisations. The film is free-standing and has that mean ε, and the sunlight is AM1.5G. The sphere is far smaller than the wavelength, and a value for a range is a mean over photon energy. The dip is the lowest clear local minimum from 390 to 750 nm, and its place is only rough.", "The lowest plasmon is taken as the first energy at which ε₁ rises through zero with an ε₂ under 2, or under 5 if that zero is sharp. The strongest peak of energy loss can lie far higher."], "values": {"unscreened_plasma_energy_of_free_electrons_eV": 2.63, "lowest_plasmon_eV": 6.02, "interband_onset_eV": null, "reflectance_percent": {"450 nm": 31, "550 nm": 37, "633 nm": 32, "650 nm": 30}, "permittivity_at_633_nm": {"ε1": 12, "ε2": 3.2}, "dip_in_reflectance": {"wavelength_nm": 460, "reflectance_percent": 30}, "interband_ε2": {"0.5 eV": 8.3, "0.75 eV": 3.8, "1 eV": 2.3, "1.25 eV": 1.2, "1.5 eV": 0.62, "2 eV": 4.0, "3 eV": 10, "5 eV": 4.1}, "colour_CIELAB": {"L*": 66, "a*": -6, "b*": 5, "C*": 8}, "sunlight_absorbed_by_an_opaque_piece_percent": 69, "daylight_through_a_10_nm_film_percent": 42, "absorption_of_a_small_sphere_in_water_um2_per_um3": {"400 to 700 nm": 9.1, "700 to 1350 nm": 5.8}, "mean_interband_ε2_from_800_to_2500_nm": 2.7}, "structure": {"cell": {"a": 10.122}, "sites": [["Ca", "24e", 0.2346, 0, 0], ["Sn", "8c", 0.25, 0.25, 0.25], ["N", "4a", 0, 0, 0], ["S", "4b", 0.5, 0.5, 0.5]], "relaxed_in": "r²SCAN+rVV10", "starting_structure": "a calculated one from the Alexandria database"}, "ground_state": {"method": "r²SCAN+rVV10", "program": "dft", "energy_above_hull_meV_per_atom": 29, "magnetic_order": "none"}, "notes_on_the_results": {"notes": ["The mean ε₁ first rises through zero at 1.02 eV, but with an ε₂ of 2.9 that is too damped to count as a plasmon. With such a loss a zero counts only if its width is under a fifth of its energy, and this one's width is 0.36 eV. The lowest zero that is sharp, or has little loss, is the plasmon at 6.02 eV.", "Up to 8 eV, the mean ε₂ of the transitions between bands has local peaks of 11 at 2.4 eV, 16 at 3.8 eV and 4.1 at 6.4 eV. It is already over 1 at 0.3 eV, the lowest energy that is looked at, so no onset is given. But it falls under 1 higher up. Counting only energies below 5 eV, it stays there longest from 1.32 eV, and that stretch ends at 1.77 eV. A clear window, in which it stays under 1 just above the plasmon, is looked for only where the plasmon lies under 5 eV.", "Between 0.5 and 5 eV, a small sphere of it in water absorbs with its most prominent peak at 0.89 eV, where its cross-section for each volume is 23 μm² per μm³ and ε is −2.4 + 3.8i. By 5 eV that cross-section has risen further, to 106. The sphere's plasmon needs ε₁ near −3.5 and a small ε₂."]}, "run_times": {"this_property": ["r²SCAN+rVV10 single point with independent-particle optics (10 atoms, 6×6×6 k-mesh, 152 bands, k·p interpolation between the k-points): 39 s on 4 vCPUs (AMD EPYC)."]}}